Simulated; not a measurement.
{"formula": "Pt6ZnGa", "space_group": "P4/mmm", "property": "optical response and colour of a metal", "method": {"name": "r²SCAN", "program": "dft", "known_error": "In our tests on 21 metals, its reflectance near 633 nm missed the measured one by 4 percentage points in the median, but by 19 to 28 in copper, TiN and AuAl₂, and in an earlier test by 38 in VN."}, "notes": ["The spectrum is that of independent particles, without local fields or spin–orbit coupling. The free electrons' damping isn't calculated, but taken as 0.1 eV. The transitions between bands are smeared by 0.1 eV, and their lifetimes, which would smooth peaks and dips, are left out.", "A reflectance is a flat surface's at normal incidence, and the colour is that of its mirror reflection in daylight. They and ε are means over polarisations. The film is free-standing and has that mean ε, and the sunlight is AM1.5G. The sphere is far smaller than the wavelength, and a value for a range is a mean over photon energy.", "The lowest plasmon is taken as the first energy at which ε₁ rises through zero with an ε₂ under 2, or under 5 if that zero is sharp. The strongest peak of energy loss can lie far higher. Over 8 eV ε₁ often grazes zero, so the plasmon can be many eV wide, and another zero could have counted. Its energy hasn't been tested against measurement."], "structure": {"cell": {"a": 3.902, "c": 7.801}, "sites": [["Pt", "1a", 0, 0, 0], ["Pt", "1b", 0, 0, 0.5], ["Pt", "4i", 0, 0.5, 0.25], ["Zn", "1c", 0.5, 0.5, 0], ["Ga", "1d", 0.5, 0.5, 0.5]], "relaxed_in": "r²SCAN", "starting_structure": "a calculated one from the Alexandria database"}, "values": {"unscreened_plasma_energy_of_free_electrons_eV": 5.53, "least_unscreened_plasma_energy_over_polarisations_eV": 5.43, "polarisation_of_plasmon_and_onset": "none, as they are those of the mean ε", "lowest_plasmon_eV": 21.18, "interband_onset_eV": null, "reflectance_percent": {"450 nm": 64, "550 nm": 62, "633 nm": 58, "650 nm": 57}, "permittivity_at_633_nm": {"ε1": 7.2, "ε2": 31}, "interband_ε2": {"0.5 eV": 39, "0.75 eV": 31, "1 eV": 31, "1.25 eV": 27, "1.5 eV": 24, "2 eV": 32, "3 eV": 15, "5 eV": 5.9}, "colour_CIELAB": {"L*": 83, "a*": -4, "b*": -1, "C*": 5}, "sunlight_absorbed_by_an_opaque_piece_percent": 37, "daylight_through_a_10_nm_film_percent": 12, "width_of_hyperbolic_range_eV": 0.0, "absorption_of_a_small_sphere_in_water_um2_per_um3": {"400 to 700 nm": 11, "700 to 1350 nm": 4.8}, "mean_interband_ε2_from_800_to_2500_nm": 29}, "ground_state": {"method": "r²SCAN", "program": "dft", "energy_above_hull_meV_per_atom": 15, "magnetic_order": "none"}, "notes_on_the_results": {"notes": ["The free electrons' plasma energy is 5.53 eV (5.6 across c and 5.4 along c). The mean ε₁ first rises through zero at 1.38 eV, but with an ε₂ of 25 that is too damped to count as a plasmon. The lowest zero that is sharp, or has little loss, is the plasmon at 21.18 eV.", "Up to 8 eV, the mean ε₂ of the transitions between bands has local peaks of 35 at 2.2 eV and 6.5 at 7.2 eV. It is already over 1 at 0.3 eV, the lowest energy that is looked at, so no onset is given. A clear window, in which it stays under 1 just above the plasmon, is looked for only where the plasmon lies under 5 eV.", "At 633 nm, depending on the polarisation, it reflects 59% across c and 56% along c, a contrast of 3 points.", "Between 0.5 and 5 eV, a small sphere of it in water absorbs with its most prominent peak at 4.98 eV, where its cross-section for each volume is 81 μm² per μm³ and ε is −1.6 + 5.9i. The sphere's plasmon needs ε₁ near −3.5 and a small ε₂.", "From 7.21 eV to 7.32 eV, ε₁ is negative for one polarisation and positive for another. But to count as hyperbolic it has to be larger in size than ε₂ in both, and no such range is 0.05 eV wide. Within that stretch it comes nearest at 7.26 eV, where ε is 0.17 + 6.3i across c and −0.19 + 6.4i along c."]}, "run_times": {"this_property": ["r²SCAN single point with independent-particle optics (8 atoms, 486 k-points, 135 bands, k·p interpolation between the k-points): 77 s on 4 vCPUs (AMD EPYC)."]}}